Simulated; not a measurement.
{"step": "cyclo[C(CH2CH3)(SiH3)CHCHCHCH]* → cyclo[C(CH2CH3)(SiH2)CHCHCHCH]* + H*", "face": "NiSi(111)", "about": "Part of a network of reactions for the thermal atomic layer deposition of NiSi on itself. The slab was cut from the crystal at rev-vdW-DF2's lattice (a = 5.156, b = 3.364, c = 5.600 Å), and is 8.2 Å thick, with its lowest 57% of atoms held and Ni and Si outermost. In rev-vdW-DF2 it had the lowest surface energy, by only 1 to 3%, of 39 endings of 9 low-index faces that aren't polar, each in its smallest cell, at chemical potentials midway between those of the film's equilibria with its two neighbouring solids. In rev-vdW-DF2's tests of this slab with Cl, CO and an adatom, a finer k-mesh than the energies' moved an energy of adsorption by up to 0.01 eV (0.8%), a wider cell (where the site was the same) by 0.009 eV (0.7%), and more held layers by 0.03 eV (2.3%), where the percentages are of those energies' mean size.", "method": "Plane-wave PAW DFT in our DFT code. rev-vdW-DF2 made the structures and vibrations, from starts that learned potentials proposed, and r²SCAN+rVV10, optB88-vdW and RPBE are single points on those structures. optB88-vdW is close kin to rev-vdW-DF2, so their agreement shows little, and RPBE has no dispersion, so it binds large fragments too weakly. A star marks what is adsorbed. Each fragment is alone in its cell on a clean face, where a film that grows is crowded and rough. Energies are electronic, with no zero-point energy unless they say so. The slab is Ni42Si48, with its lowest 51 atoms held, in a cell of 1.16 nm² by 27.5 Å, with a dipole correction. Its k-mesh is 2×2 shifted for structures and 3×3 shifted for energies, which are extrapolated from a Gaussian smearing of 0.2 eV. Each energy had a search for lower electronic states. rev-vdW-DF2's also tested for a magnet, and the other methods have spin only where it found one. Wavenumbers are with the slab held still, so by the reduced mass the stretch of a bond to one of its atoms is too low, by up to about half where that atom is much the lighter. Reactants and products are each at their lowest found, and apart, from runs that aren't among those timed here. For a metal complex that any cycle doses, a whole silane, H2, O2, O3 and N2O, that is only among the forms in which it lands from the gas. Free molecules and solids were relaxed in rev-vdW-DF2 too, in cells and meshes of their own, and each method has one cutoff for them and the slab. Atoms count as bonded within 1.22 times the sum of their covalent radii plus 0.1 Å, and hollows of different stacking aren't told apart.", "search": "The learned potential PET-MAD began 18 scans and 40 guesses with the bonds half made, and refined the lowest, which it also tried at 24 other places. Another learned potential climbed from 32 copies of the lowest tops. DFT tried 3 of the lowest paths, and a lower one may exist. Moves between sites and conformers are taken to be faster than the step. One calculator jumped between all these structures, which is the likely cause of any warning on its trajectory's energy.", "known_errors": ["Against 15 barriers of small molecules on Ru, Rh, Ir and NiAl, derived from measurements (three are those of functionals that match molecular beams, one of them RPBE), the mean absolute error was 0.41 eV (46% of the mean size) in rev-vdW-DF2, 0.50 (55%) in r²SCAN+rVV10, 0.35 (39%) in optB88-vdW and 0.16 (18%) in RPBE. On average rev-vdW-DF2 put the 7 from the gas 0.56 eV (77%) too low, the 5 splittings on the surface 0.29 eV (31%) too low and the 3 recombinations 0.28 eV (22%) too high. In rev-vdW-DF2, 29 differences between them of over 0.2 eV (0.87 on average) were 58% off, and 86% had the right sign. So rev-vdW-DF2 missed our pass mark (0.2 eV and 25%, with differences under 50% off and 85% right in sign). RPBE met it. Trends between faces are barely tested. No measured case had a halogen, a precursor or a large ligand, or was on Mo or a silicide.", "A random 162 steps were searched again on PET-MAD alone, about three times as hard and from another seed. In rev-vdW-DF2 its top was over 0.1 eV lower (about 14% of a typical barrier) in 24, and that much higher in 11. Only 10 of the lower ones were converged saddles that lead to the products, and those were at most 0.5 eV lower.", "As a test of the program alone, VASP made r²SCAN+rVV10 single points on the same structures for 1099 steps of smaller fragments without spin. Its barriers differed from our DFT code's by a mean 0.004 eV (0.6% of their mean size), and by at most 0.03."], "outcome": "On the lowest proposed path DFT found no saddle, and its start relaxed straight to the products. The top is no stationary point: DFT relaxed it with its reacting coordinates held where PET-MAD's path was highest, and with springs on any other bond within the adsorbate that was about to part.", "top_above_the_reactants_eV": {"rev-vdW-DF2": 0.22, "r²SCAN+rVV10": 0.13, "optB88-vdW": 0.29, "RPBE": 0.08, "range": "0.21 eV, 117% of their mean size (0.16 eV without RPBE)"}, "top_above_the_free_molecule_eV": {"rev-vdW-DF2": -1.53, "r²SCAN+rVV10": -1.94, "optB88-vdW": -1.42, "RPBE": -0.05, "range": "1.89 eV, 153% of their mean size (0.52 eV without RPBE)", "signs": "agree"}, "reaction_energy_eV": {"rev-vdW-DF2": -0.89, "r²SCAN+rVV10": -0.97, "optB88-vdW": -0.78, "RPBE": -0.84, "range": "0.19 eV, 22% of their mean size (0.19 eV without RPBE)", "signs": "agree"}, "rates": {"about": "By transition-state theory, at kT/h over the highest in free energy of the top and the two sides, with no tunnelling, diffusion or count of equivalent paths. Where two fragments meet, a constant is per site, and is to be multiplied by both coverages. The adsorbate's atoms vibrate harmonically on a rigid slab, with imaginary modes and those under 50 cm⁻¹ raised to that, which understates the entropy of what is loosely bound.", "°C": [200, 300, 400], "forward": {"rev-vdW-DF2_zero_point_change_to_the_top_eV": -0.09, "rev-vdW-DF2_prefactor_over_the_top_at_300_°C_per_s": "3.2e+12", "log10_rate_constant_per_s": {"rev-vdW-DF2": [11.1, 11.4, 11.6], "r²SCAN+rVV10": [12.0, 12.2, 12.2], "optB88-vdW": [10.3, 10.7, 11.0], "RPBE": [12.5, 12.5, 12.6], "range": [2.2, 1.8, 1.6], "range_without_RPBE": [1.7, 1.5, 1.2]}}, "backward": {"rev-vdW-DF2_zero_point_change_to_the_top_eV": -0.07, "rev-vdW-DF2_prefactor_over_the_top_at_300_°C_per_s": "1.2e+13", "log10_rate_constant_per_s": {"rev-vdW-DF2": [2.0, 4.0, 5.4], "r²SCAN+rVV10": [2.0, 4.0, 5.4], "optB88-vdW": [2.3, 4.2, 5.6], "RPBE": [4.0, 5.6, 6.8], "range": [2.0, 1.6, 1.4], "range_without_RPBE": [0.3, 0.2, 0.2]}}, "from_the_gas": {"about": "Of an ideal gas that is trapped at every collision, and then either leaves or takes this step, on 15 sites a nm².", "collisions_per_site_and_s_at_10_Pa": [7200.0, 6600.0, 6100.0], "log10_chance_per_collision": {"rev-vdW-DF2": [0.0, 0.0, 0.0], "r²SCAN+rVV10": [0.0, 0.0, 0.0], "optB88-vdW": [0.0, 0.0, 0.0], "RPBE": [-5.9, -6.1, -6.2], "range": [5.9, 6.1, 6.2], "range_without_RPBE": [0.0, 0.0, 0.0]}}}, "in_rev-vdW-DF2": {"apart": {"cyclo[C(CH2CH3)(SiH3)CHCHCHCH]*": "C to 1 Si (×3); C to 1 Ni", "cyclo[C(CH2CH3)(SiH2)CHCHCHCH]*": "Si to 1 Ni; C to 1 Ni; C to 1 Si (×3)", "H*": "H to 1 Si"}, "along_the_path": {"top": {"eV_against_the_top_on_the_structures_mesh": 0.0, "parting_Si9–H12_Å": 1.82, "bonded": "Si to 1 Ni and 1 Si; H to 1 Si; H to 1 Ni; C to 1 Si (×2)"}, "after": {"eV_against_the_top_on_the_structures_mesh": -0.25, "parting_Si9–H12_Å": 2.7, "bonded": "Si to 1 Ni and 1 Si; H to 1 Si; H to 1 Ni and 1 Si; C to 1 Si (×2)"}}, "at_the_top": {"bonds_to_the_slab_Å": {"Si9–Ni(s)": [2.21], "Si9–Si(s)": [2.63], "H10–Si(s)": [1.7], "H12–Ni(s)": [1.55], "C13–Si(s)": [1.95], "C15–Si(s)": [1.99]}, "own_bonds_Å": {"C1–C5": 1.53, "C5–C8": 1.54, "C8–Si9": 1.93, "Si9–H10": 1.74, "Si9–H11": 1.5, "Si9–H12": 1.82, "C8–C13": 1.56, "C13–C15": 1.57, "C15–C17": 1.5, "C8–C19": 1.51, "C17–C19": 1.34}, "bader_charge_e": -1.3, "bader_charges_e": {"C1": 0.02, "C5": 0.06, "C8": -0.6, "Si9": 2.0, "C13": -0.58, "C15": -0.55, "C17": -0.03, "C19": -0.08}, "work_function_eV": {"clean": 4.92, "with_it": 4.07}, "d_band_centre_of_the_bonded_atoms_when_clean_eV": -2.02, "largest_move_of_a_slab_atom_Å": 0.32, "wavenumbers_cm-1": "62 84 103 118 148 175 193 201 239 274 337 356 390 408 418 463 559 569 647 666 711 731 738 761 788 843 871 913 933 974 993 998 1007 1048 1067 1078 1097 1129 1177 1213 1259 1298 1315 1319 1366 1426 1443 1446 1565 1634 2112 2884 2906 2933 2941 2969 2991 3007 3061 3085", "structure_Å": "C1 0.00 0.00 3.60; H2 -0.55 0.35 4.49; H3 0.60 0.84 3.23; H4 -0.74 -0.23 2.82; C5 0.87 -1.21 3.94; H6 1.61 -0.93 4.71; H7 0.24 -2.00 4.40; C8 1.60 -1.85 2.75; Si9 2.90 -0.68 1.92; H10 2.30 0.92 1.62; H11 3.88 -0.18 2.94; H12 4.15 -1.71 1.10; C13 0.66 -2.50 1.69; H14 -0.38 -2.17 1.83; C15 0.79 -4.06 1.84; H16 -0.11 -4.50 2.31; C17 1.99 -4.20 2.72; H18 2.42 -5.17 2.98; C19 2.45 -3.02 3.19; H20 3.31 -2.91 3.86; Ni(s) 3.42 -1.20 -0.16; Si(s) 2.73 1.09 -0.01; Si(s) 1.20 -2.03 -0.13; Si(s) 1.05 -4.99 0.11"}}, "notes": ["cyclo[C(CH2CH3)(SiH3)CHCHCHCH]* is taken as it lands from the gas, with no full bond from its Si to the slab. A form with one may be much lower, and may be the one in which it lands on another face."], "run_times": ["a search for a fragment's poses with the learned potential PET-MAD (110 atoms): 1,531 s on 16 vCPUs (AMD EPYC).", "a search for a step's saddles with the learned potential PET-MAD (110 atoms): 1,272 s on 16 vCPUs (AMD EPYC).", "rev-vdW-DF2 search for a saddle and its ends in our DFT code, with the learned potential PET-MAD choosing the steps (110 atoms): 1,378 s on 16 vCPUs (AMD EPYC).", "rev-vdW-DF2 relaxation of a slab in our DFT code (90 atoms): 40 s on 16 vCPUs (AMD EPYC).", "rev-vdW-DF2 single point on a slab in our DFT code, with a search for lower electronic states, 3 runs (90 to 110 atoms): 25 to 557 s each on 16 vCPUs (AMD EPYC).", "r²SCAN+rVV10 single point on a slab in our DFT code, with a search for lower electronic states, 2 runs (90 to 110 atoms): 171 to 225 s each on 16 vCPUs (AMD EPYC).", "optB88-vdW single point on a slab in our DFT code, with a search for lower electronic states, 2 runs (90 to 110 atoms): 38 to 103 s each on 16 vCPUs (AMD EPYC).", "RPBE single point on a slab in our DFT code, with a search for lower electronic states, 2 runs (90 to 110 atoms): 40 to 75 s each on 16 vCPUs (AMD EPYC).", "searches for saddles and their ends with a learned potential, and not DFT (110 atoms): 41 s on one shared H100.", "rev-vdW-DF2 force constants of an adsorbate by finite differences in our DFT code, 4 runs (110 atoms): 661 to 894 s each on 16 vCPUs (AMD EPYC)."]}